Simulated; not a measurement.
{"material": "amorphous B₀.₅Hf₀.₅O₁.₀₇N₀.₄₆ on GaN", "family": "amorphous insulators on GaN and silicon carbide", "design": {"channel": "GaN", "host": "Hf", "guest": "B", "share": 0.5, "nitrogen": 0.3}, "what": "one periodic stack of amorphous B₀.₅Hf₀.₅O₁.₀₇N₀.₄₆ and GaN(0001), with two interfaces", "formula": "Ga120Hf24B24H18N144O57", "method": "Quenched from the melt with the learned potential PET-MAD, and partly relaxed in r²SCAN with the channel's inner planes held. The barriers use this stack's line-up, HSE06 edges for the channel, and dielectric-dependent PBE0 edges for the vibrating glass. The channel is two mirrored halves, whose backs are capped with hydrogen and face each other across a gap.", "check_against_measurements": {"summary": "Barriers for holes were compared with 18 photoemission values from three groups, mostly of simple oxides on GaN. A change of insulator within one group's values was 0.63 eV off, against 1.03 eV for predicting no change, but among the metal oxides alone it was hardly better than predicting no change. Barriers for electrons failed the same check (1.6 eV off, no better than no change), and oxynitrides, the interface's own dipole and the other properties are unchecked.", "properties": {"barrier for holes": {"bar": "missed, with an error in a change of 0.63 eV, where 0.5 was allowed and predicting no change gives 1.03", "least_change_taken_as_resolved": "0.65 eV"}}, "failed": {"barrier for electrons": "an error in a change of 1.63 eV, against a bar of 0.50 and 1.60 for predicting no change"}}, "known_limit": "Against 12 measured cases on GaN and SiC, ten of this method's conduction edges were within about 0.8 eV, as often high as low. MgO's was about 3 eV too low, and that of an oxide of Al and Ti 1.5 eV too high. So a change in the barrier for electrons between insulators was no better than predicting none.", "caveats": ["By our own rule, a cell is partly crystallised if its cations' strongest Bragg peak is over half a perfect crystal's. Glassy ones have 0.15 to 0.4 of it, and some lie between.", "The hybrid's gaps of these glasses can miss those of real films by about 2 eV either way. Silica's is 9.9 eV against a measured 8.9 (Afanas'ev and Stesmans, 2000), and MgO's barriers on GaN are 2.3 eV for holes and 0.1 for electrons, against a measured 1.2 and 2.8 (Supardan and colleagues, 2019)."], "against_photoemission": "This very pair wasn't compared. In the check's HfO₂ on GaN, the barrier for holes is 0.31 eV above the median of 2 series of measurements (whose values span 1.3 eV). Nitrogen moves the valence edge, and this design may miss by another amount.", "quench_ps": 13.8, "partly_crystallised": false, "strongest_bragg_peak_of_the_cations": 0.138, "barriers_ev": {"electrons": 1.414, "holes": 0.774}, "r2scan_gap_at_one_k_point_ev": 1.91, "largest_force_left_ev_angstrom": 0.171, "structure_from_learned_potential": {"lattice_angstrom": [[9.567, 5.524, 0.0], [-9.567, 5.524, 0.0], [0.0, 0.0, 44.542]], "sites_fractional": [["Ga", 0.004, 0.4972, 0.6268], ["Ga", 0.1707, 0.8384, 0.6301], ["Ga", 0.9994, 0.0035, 0.6321], ["Ga", 0.1724, 0.3362, 0.6263], ["Ga", 0.3381, 0.673, 0.6315], ["Ga", 0.3302, 0.1611, 0.6302], ["Ga", 0.5021, 0.5071, 0.6268], ["Ga", 0.6752, 0.8388, 0.6287], ["Ga", 0.5045, 0.9994, 0.6282], ["Ga", 0.6634, 0.3341, 0.6287], ["Ga", 0.8449, 0.6657, 0.6355], ["Ga", 0.8292, 0.1693, 0.6294], ["N", 0.1698, 0.6712, 0.6159], ["N", 0.3373, 0.9999, 0.615], ["N", 0.1665, 0.1655, 0.6155], ["N", 0.3343, 0.5072, 0.6136], ["N", 0.5041, 0.8302, 0.6153], ["N", 0.4947, 0.3337, 0.6155], ["N", 0.6793, 0.6708, 0.6175], ["N", 0.8375, 0.0069, 0.615], ["N", 0.6654, 0.1678, 0.6137], ["N", 0.8367, 0.5008, 0.6163], ["N", 0.0019, 0.8366, 0.6177], ["N", 0.0001, 0.3287, 0.6144], ["Ga", 0.1681, 0.6681, 0.5717], ["Ga", 0.3338, 1.0, 0.5714], ["Ga", 0.1663, 0.1655, 0.5715], ["Ga", 0.3334, 0.5018, 0.5706], ["Ga", 0.5001, 0.8321, 0.5714], ["Ga", 0.4988, 0.3325, 0.5715], ["Ga", 0.67, 0.6679, 0.5723], ["Ga", 0.8346, 0.0016, 0.5715], ["Ga", 0.6667, 0.1666, 0.5708], ["Ga", 0.8334, 0.5009, 0.572], ["Ga", 0.9996, 0.8334, 0.5729], ["Ga", 0.9992, 0.3318, 0.5707], ["N", 0.0, 0.5, 0.5572], ["N", 0.1667, 0.8333, 0.5572], ["N", 0.0, 0.0, 0.5572], ["N", 0.1667, 0.3333, 0.5572], ["N", 0.3333, 0.6667, 0.5572], ["N", 0.3333, 0.1667, 0.5572], ["N", 0.5, 0.5, 0.5572], ["N", 0.6667, 0.8333, 0.5572], ["N", 0.5, 0.0, 0.5572], ["N", 0.6667, 0.3333, 0.5572], ["N", 0.8333, 0.6667, 0.5572], ["N", 0.8333, 0.1667, 0.5572], ["Ga", 0.0, 0.5, 0.5133], ["Ga", 0.1667, 0.8333, 0.5133], ["Ga", 0.0, 0.0, 0.5133], ["Ga", 0.1667, 0.3333, 0.5133], ["Ga", 0.3333, 0.6667, 0.5133], ["Ga", 0.3333, 0.1667, 0.5133], ["Ga", 0.5, 0.5, 0.5133], ["Ga", 0.6667, 0.8333, 0.5133], ["Ga", 0.5, 0.0, 0.5133], ["Ga", 0.6667, 0.3333, 0.5133], ["Ga", 0.8333, 0.6667, 0.5133], ["Ga", 0.8333, 0.1667, 0.5133], ["N", 0.1667, 0.6667, 0.4989], ["N", 0.3333, 1.0, 0.4989], ["N", 0.1667, 0.1667, 0.4989], ["N", 0.3333, 0.5, 0.4989], ["N", 0.5, 0.8333, 0.4989], ["N", 0.5, 0.3333, 0.4989], ["N", 0.6667, 0.6667, 0.4989], ["N", 0.8333, 1.0, 0.4989], ["N", 0.6667, 0.1667, 0.4989], ["N", 0.8333, 0.5, 0.4989], ["N", 0.0, 0.8333, 0.4989], ["N", 1.0, 0.3333, 0.4989], ["Ga", 0.1667, 0.6667, 0.455], ["Ga", 0.3333, 1.0, 0.455], ["Ga", 0.1667, 0.1667, 0.455], ["Ga", 0.3333, 0.5, 0.455], ["Ga", 0.5, 0.8333, 0.455], ["Ga", 0.5, 0.3333, 0.455], ["Ga", 0.6667, 0.6667, 0.455], ["Ga", 0.8333, 1.0, 0.455], ["Ga", 0.6667, 0.1667, 0.455], ["Ga", 0.8333, 0.5, 0.455], ["Ga", 0.0, 0.8333, 0.455], ["Ga", 1.0, 0.3333, 0.455], ["N", 0.0, 0.5, 0.4406], ["N", 0.1667, 0.8333, 0.4406], ["N", 0.0, 0.0, 0.4406], ["N", 0.1667, 0.3333, 0.4406], ["N", 0.3333, 0.6667, 0.4406], ["N", 0.3333, 0.1667, 0.4406], ["N", 0.5, 0.5, 0.4406], ["N", 0.6667, 0.8333, 0.4406], ["N", 0.5, 0.0, 0.4406], ["N", 0.6667, 0.3333, 0.4406], ["N", 0.8333, 0.6667, 0.4406], ["N", 0.8333, 0.1667, 0.4406], ["Ga", 0.0, 0.5, 0.3967], ["Ga", 0.1667, 0.8333, 0.3967], ["Ga", 0.0, 0.0, 0.3967], ["Ga", 0.1667, 0.3333, 0.3967], ["Ga", 0.3333, 0.6667, 0.3967], ["Ga", 0.3333, 0.1667, 0.3967], ["Ga", 0.5, 0.5, 0.3967], ["Ga", 0.6667, 0.8333, 0.3967], ["Ga", 0.5, 0.0, 0.3967], ["Ga", 0.6667, 0.3333, 0.3967], ["Ga", 0.8333, 0.6667, 0.3967], ["Ga", 0.8333, 0.1667, 0.3967], ["N", 0.1667, 0.6667, 0.3823], ["N", 0.3333, 1.0, 0.3823], ["N", 0.1667, 0.1667, 0.3823], ["N", 0.3333, 0.5, 0.3823], ["N", 0.5, 0.8333, 0.3823], ["N", 0.5, 0.3333, 0.3823], ["N", 0.6667, 0.6667, 0.3823], ["N", 0.8333, 1.0, 0.3823], ["N", 0.6667, 0.1667, 0.3823], ["N", 0.8333, 0.5, 0.3823], ["N", 0.0, 0.8333, 0.3823], ["N", 1.0, 0.3333, 0.3823], ["H", 0.3333, 1.0, 0.3594], ["H", 0.1667, 0.1667, 0.3594], ["H", 0.3333, 0.5, 0.3594], ["H", 0.5, 0.8333, 0.3594], ["H", 0.6667, 0.6667, 0.3594], ["H", 0.6667, 0.1667, 0.3594], ["H", 0.8333, 0.5, 0.3594], ["H", 0.0, 0.8333, 0.3594], ["H", 1.0, 0.3333, 0.3594], ["Ga", 0.9982, 0.4959, 0.9988], ["Ga", 0.1659, 0.8354, 0.9995], ["Ga", 0.9954, 0.9994, 0.0005], ["Ga", 0.1781, 0.3423, 0.9956], ["Ga", 0.3312, 0.6696, 0.0011], ["Ga", 0.3276, 0.1668, 0.9995], ["Ga", 0.5063, 0.4988, 0.0037], ["Ga", 0.6537, 0.8225, 0.9997], ["Ga", 0.4989, 0.0005, 0.0006], ["Ga", 0.6651, 0.3282, 0.001], ["Ga", 0.8304, 0.6667, 0.0015], ["Ga", 0.8353, 0.1705, 0.0014], ["N", 0.162, 0.6658, 0.0138], ["N", 0.3307, 0.0019, 0.0141], ["N", 0.1621, 0.1686, 0.0134], ["N", 0.3384, 0.5053, 0.0143], ["N", 0.4959, 0.8335, 0.0155], ["N", 0.4971, 0.3268, 0.0154], ["N", 0.6684, 0.6667, 0.0167], ["N", 0.8259, 0.9962, 0.0127], ["N", 0.6669, 0.1647, 0.0155], ["N", 0.8314, 0.498, 0.014], ["N", 0.9998, 0.8347, 0.0146], ["N", 0.0077, 0.335, 0.0133], ["Ga", 0.1658, 0.6665, 0.058], ["Ga", 0.333, 0.0005, 0.058], ["Ga", 0.1663, 0.1677, 0.0576], ["Ga", 0.3331, 0.5002, 0.0582], ["Ga", 0.4998, 0.8333, 0.0587], ["Ga", 0.4995, 0.3316, 0.0589], ["Ga", 0.6674, 0.6672, 0.0595], ["Ga", 0.8321, 0.9992, 0.0578], ["Ga", 0.6665, 0.1662, 0.0588], ["Ga", 0.8333, 0.4997, 0.0581], ["Ga", 0.0004, 0.8337, 0.0584], ["Ga", 0.0023, 0.3341, 0.0576], ["N", 0.0, 0.5, 0.0727], ["N", 0.1667, 0.8333, 0.0727], ["N", 0.0, 0.0, 0.0727], ["N", 0.1667, 0.3333, 0.0727], ["N", 0.3333, 0.6667, 0.0727], ["N", 0.3333, 0.1667, 0.0727], ["N", 0.5, 0.5, 0.0727], ["N", 0.6667, 0.8333, 0.0727], ["N", 0.5, 0.0, 0.0727], ["N", 0.6667, 0.3333, 0.0727], ["N", 0.8333, 0.6667, 0.0727], ["N", 0.8333, 0.1667, 0.0727], ["Ga", 0.0, 0.5, 0.1166], ["Ga", 0.1667, 0.8333, 0.1166], ["Ga", 0.0, 0.0, 0.1166], ["Ga", 0.1667, 0.3333, 0.1166], ["Ga", 0.3333, 0.6667, 0.1166], ["Ga", 0.3333, 0.1667, 0.1166], ["Ga", 0.5, 0.5, 0.1166], ["Ga", 0.6667, 0.8333, 0.1166], ["Ga", 0.5, 0.0, 0.1166], ["Ga", 0.6667, 0.3333, 0.1166], ["Ga", 0.8333, 0.6667, 0.1166], ["Ga", 0.8333, 0.1667, 0.1166], ["N", 0.1667, 0.6667, 0.131], ["N", 0.3333, 1.0, 0.131], ["N", 0.1667, 0.1667, 0.131], ["N", 0.3333, 0.5, 0.131], ["N", 0.5, 0.8333, 0.131], ["N", 0.5, 0.3333, 0.131], ["N", 0.6667, 0.6667, 0.131], ["N", 0.8333, 1.0, 0.131], ["N", 0.6667, 0.1667, 0.131], ["N", 0.8333, 0.5, 0.131], ["N", 0.0, 0.8333, 0.131], ["N", 1.0, 0.3333, 0.131], ["Ga", 0.1667, 0.6667, 0.1749], ["Ga", 0.3333, 1.0, 0.1749], ["Ga", 0.1667, 0.1667, 0.1749], ["Ga", 0.3333, 0.5, 0.1749], ["Ga", 0.5, 0.8333, 0.1749], ["Ga", 0.5, 0.3333, 0.1749], ["Ga", 0.6667, 0.6667, 0.1749], ["Ga", 0.8333, 1.0, 0.1749], ["Ga", 0.6667, 0.1667, 0.1749], ["Ga", 0.8333, 0.5, 0.1749], ["Ga", 0.0, 0.8333, 0.1749], ["Ga", 1.0, 0.3333, 0.1749], ["N", 0.0, 0.5, 0.1893], ["N", 0.1667, 0.8333, 0.1893], ["N", 0.0, 0.0, 0.1893], ["N", 0.1667, 0.3333, 0.1893], ["N", 0.3333, 0.6667, 0.1893], ["N", 0.3333, 0.1667, 0.1893], ["N", 0.5, 0.5, 0.1893], ["N", 0.6667, 0.8333, 0.1893], ["N", 0.5, 0.0, 0.1893], ["N", 0.6667, 0.3333, 0.1893], ["N", 0.8333, 0.6667, 0.1893], ["N", 0.8333, 0.1667, 0.1893], ["Ga", 0.0, 0.5, 0.2332], ["Ga", 0.1667, 0.8333, 0.2332], ["Ga", 0.0, 0.0, 0.2332], ["Ga", 0.1667, 0.3333, 0.2332], ["Ga", 0.3333, 0.6667, 0.2332], ["Ga", 0.3333, 0.1667, 0.2332], ["Ga", 0.5, 0.5, 0.2332], ["Ga", 0.6667, 0.8333, 0.2332], ["Ga", 0.5, 0.0, 0.2332], ["Ga", 0.6667, 0.3333, 0.2332], ["Ga", 0.8333, 0.6667, 0.2332], ["Ga", 0.8333, 0.1667, 0.2332], ["N", 0.1667, 0.6667, 0.2476], ["N", 0.3333, 1.0, 0.2476], ["N", 0.1667, 0.1667, 0.2476], ["N", 0.3333, 0.5, 0.2476], ["N", 0.5, 0.8333, 0.2476], ["N", 0.5, 0.3333, 0.2476], ["N", 0.6667, 0.6667, 0.2476], ["N", 0.8333, 1.0, 0.2476], ["N", 0.6667, 0.1667, 0.2476], ["N", 0.8333, 0.5, 0.2476], ["N", 0.0, 0.8333, 0.2476], ["N", 1.0, 0.3333, 0.2476], ["H", 0.3333, 1.0, 0.2705], ["H", 0.1667, 0.1667, 0.2705], ["H", 0.3333, 0.5, 0.2705], ["H", 0.5, 0.8333, 0.2705], ["H", 0.6667, 0.6667, 0.2705], ["H", 0.6667, 0.1667, 0.2705], ["H", 0.8333, 0.5, 0.2705], ["H", 0.0, 0.8333, 0.2705], ["H", 1.0, 0.3333, 0.2705], ["B", 0.2352, 0.2619, 0.9412], ["B", 0.4245, 0.387, 0.7347], ["N", 0.4624, 0.2851, 0.746], ["O", 0.9685, 0.4622, 0.7192], ["O", 0.9996, 0.2966, 0.8125], ["N", 0.2905, 0.1145, 0.6726], ["O", 0.0892, 0.834, 0.8], ["O", 0.1092, 0.1615, 0.8252], ["O", 0.6879, 0.5218, 0.8584], ["O", 0.4713, 0.6921, 0.9004], ["B", 0.3435, 0.1618, 0.7603], ["Hf", 0.6456, 0.1152, 0.9305], ["O", 0.8055, 0.5405, 0.7953], ["Hf", 0.787, 0.842, 0.9352], ["O", 0.0283, 0.2239, 0.7229], ["O", 0.34, 0.8226, 0.7831], ["Hf", 0.2061, 0.2768, 0.8664], ["N", 0.2366, 0.3776, 0.954], ["N", 0.6423, 0.3064, 0.6697], ["O", 0.503, 0.4357, 0.798], ["O", 0.7615, 0.4109, 0.7439], ["B", 0.0701, 0.0625, 0.7624], ["O", 0.4887, 0.9558, 0.8996], ["O", 0.3715, 0.1016, 0.7831], ["N", 0.6874, 0.2327, 0.7947], ["O", 0.0523, 0.5911, 0.7856], ["N", 0.8215, 0.0343, 0.8552], ["Hf", 0.9122, 0.4154, 0.807], ["O", 0.5399, 0.2032, 0.9068], ["O", 0.5315, 0.484, 0.9627], ["N", 0.9694, 0.4776, 0.9559], ["B", 0.9165, 0.1588, 0.8659], ["N", 0.8933, 0.6588, 0.6776], ["O", 0.27, 0.1295, 0.862], ["Hf", 0.8684, 0.7126, 0.8735], ["O", 0.9907, 0.9268, 0.7625], ["N", 0.3388, 0.4682, 0.85], ["B", 0.6756, 0.3908, 0.8536], ["O", 0.0665, 0.7443, 0.7336], ["N", 0.8724, 0.27, 0.7564], ["O", 0.7994, 0.3824, 0.8523], ["O", 0.8333, 0.2084, 0.9597], ["Hf", 0.6132, 0.9007, 0.8742], ["O", 0.5717, 0.8689, 0.8], ["O", 0.6355, 0.7584, 0.8509], ["N", 0.2135, 0.3766, 0.6708], ["O", 0.4877, 0.7817, 0.7146], ["Hf", 0.4974, 0.0121, 0.8011], ["N", 0.2911, 0.639, 0.6756], ["O", 0.8412, 0.3105, 0.915], ["B", 0.3526, 0.692, 0.7049], ["O", 0.8066, 0.9151, 0.8059], ["O", 0.208, 0.1284, 0.7484], ["O", 0.194, 0.8499, 0.673], ["B", 0.6876, 0.8662, 0.7889], ["O", 0.7182, 0.7038, 0.9013], ["Hf", 0.4368, 0.728, 0.7644], ["Hf", 0.6264, 0.9813, 0.7009], ["N", 0.3742, 0.3538, 0.705], ["Hf", 0.139, 0.9743, 0.8326], ["B", 0.7268, 0.1777, 0.7687], ["B", 0.8413, 0.6853, 0.7022], ["O", 0.5632, 0.0231, 0.8462], ["O", 0.7985, 0.9339, 0.717], ["B", 0.4357, 0.4919, 0.7844], ["O", 0.3545, 0.0085, 0.7105], ["O", 0.642, 0.293, 0.9595], ["O", 0.885, 0.566, 0.8989], ["B", 0.1811, 0.4914, 0.6725], ["Hf", 0.9509, 0.7192, 0.7677], ["N", 0.3047, 0.18, 0.9551], ["Hf", 0.0878, 0.646, 0.7006], ["Hf", 0.4761, 0.2181, 0.7004], ["N", 0.3745, 0.5683, 0.7964], ["N", 0.6158, 0.7593, 0.9595], ["O", 0.7265, 0.9799, 0.9139], ["Hf", 0.149, 0.186, 0.6972], ["O", 0.8421, 0.6869, 0.9594], ["N", 0.7965, 0.7115, 0.7284], ["B", 0.8894, 0.3385, 0.9447], ["B", 0.8428, 0.9454, 0.6861], ["O", 0.2603, 0.651, 0.7284], ["O", 0.4818, 0.5299, 0.6672], ["Hf", 0.4397, 0.0856, 0.8691], ["B", 0.8376, 0.9376, 0.8356], ["B", 0.3663, 0.4325, 0.6804], ["O", 0.5512, 0.2761, 0.8487], ["N", 0.0883, 0.7881, 0.8586], ["B", 0.9749, 0.2209, 0.7507], ["O", 0.645, 0.1727, 0.7097], ["N", 0.4942, 0.9888, 0.9586], ["B", 0.1623, 0.7976, 0.8852], ["O", 0.2534, 0.9292, 0.8992], ["O", 0.9772, 0.8391, 0.91], ["Hf", 0.5005, 0.3187, 0.9374], ["N", 0.6627, 0.7989, 0.7607], ["O", 0.9262, 0.888, 0.8459], ["N", 0.1662, 0.8377, 0.9554], ["N", 0.0249, 0.1611, 0.7735], ["Hf", 0.5284, 0.5757, 0.8724], ["O", 0.4282, 0.492, 0.7518], ["O", 0.508, 0.9634, 0.6682], ["O", 0.6257, 0.0509, 0.7584], ["Hf", 0.1432, 0.9942, 0.9325], ["B", 0.0425, 0.207, 0.8041], ["Hf", 0.3429, 0.8379, 0.9342], ["B", 0.8673, 0.3829, 0.7384], ["Hf", 0.9698, 0.4529, 0.881], ["O", 0.9827, 0.9849, 0.9574], ["B", 0.7038, 0.2317, 0.6816], ["O", 0.0506, 0.5325, 0.8409], ["O", 0.0521, 0.4749, 0.6666], ["Hf", 0.1844, 0.7233, 0.8185], ["Hf", 0.9812, 0.6554, 0.9385], ["Hf", 0.6311, 0.3732, 0.7792], ["O", 0.1503, 0.6836, 0.9015], ["B", 0.3455, 0.5739, 0.8282], ["O", 0.3216, 0.9547, 0.832], ["O", 0.7852, 0.1761, 0.6711], ["N", 0.9807, 0.0191, 0.6751], ["O", 0.1851, 0.1979, 0.9126], ["B", 0.7537, 0.8109, 0.7364], ["O", 0.4574, 0.4373, 0.9075], ["O", 0.3274, 0.6822, 0.8376], ["N", 0.0185, 0.2826, 0.8751], ["B", 0.2749, 0.9825, 0.6853], ["O", 0.3265, 0.6733, 0.9577], ["O", 0.7174, 0.8894, 0.67], ["Hf", 0.4392, 0.5843, 0.9406]]}, "structure_after_r2scan": {"lattice_angstrom": [[9.567, 5.524, 0.0], [-9.567, 5.524, 0.0], [0.0, 0.0, 44.542]], "sites_fractional": [["Ga", 0.0004, 0.4944, 0.6282], ["Ga", 0.1692, 0.8367, 0.6305], ["Ga", 0.9973, 0.0011, 0.6323], ["Ga", 0.1712, 0.3344, 0.627], ["Ga", 0.3366, 0.6704, 0.6315], ["Ga", 0.3296, 0.16, 0.6318], ["Ga", 0.5001, 0.5038, 0.6271], ["Ga", 0.6727, 0.8355, 0.6282], ["Ga", 0.502, 0.9957, 0.6283], ["Ga", 0.6601, 0.33, 0.6301], ["Ga", 0.8423, 0.6638, 0.6347], ["Ga", 0.8266, 0.1658, 0.6295], ["N", 0.1668, 0.6681, 0.6164], ["N", 0.3355, 0.9983, 0.6153], ["N", 0.1655, 0.164, 0.6159], ["N", 0.333, 0.505, 0.6136], ["N", 0.5024, 0.8271, 0.6147], ["N", 0.4937, 0.3313, 0.6157], ["N", 0.6765, 0.6679, 0.617], ["N", 0.8355, 0.0043, 0.6149], ["N", 0.6633, 0.165, 0.6138], ["N", 0.8339, 0.497, 0.6166], ["N", 0.0009, 0.835, 0.6174], ["N", 0.9988, 0.3277, 0.615], ["Ga", 0.1674, 0.6676, 0.5721], ["Ga", 0.3337, 0.0001, 0.5717], ["Ga", 0.1664, 0.1655, 0.572], ["Ga", 0.3333, 0.5015, 0.5708], ["Ga", 0.4998, 0.8318, 0.5713], ["Ga", 0.4986, 0.332, 0.5719], ["Ga", 0.6694, 0.6672, 0.5723], ["Ga", 0.8345, 0.0014, 0.5715], ["Ga", 0.6662, 0.1665, 0.5711], ["Ga", 0.833, 0.5001, 0.5723], ["Ga", 0.9997, 0.8334, 0.5729], ["Ga", 0.9993, 0.3319, 0.5712], ["N", 0.0, 0.5, 0.5572], ["N", 0.1667, 0.8333, 0.5572], ["N", 0.0, 0.0, 0.5572], ["N", 0.1667, 0.3333, 0.5572], ["N", 0.3333, 0.6667, 0.5572], ["N", 0.3333, 0.1667, 0.5572], ["N", 0.5, 0.5, 0.5572], ["N", 0.6667, 0.8333, 0.5572], ["N", 0.5, 0.0, 0.5572], ["N", 0.6667, 0.3333, 0.5572], ["N", 0.8333, 0.6667, 0.5572], ["N", 0.8333, 0.1667, 0.5572], ["Ga", 0.0, 0.5, 0.5133], ["Ga", 0.1667, 0.8333, 0.5133], ["Ga", 0.0, 0.0, 0.5133], ["Ga", 0.1667, 0.3333, 0.5133], ["Ga", 0.3333, 0.6667, 0.5133], ["Ga", 0.3333, 0.1667, 0.5133], ["Ga", 0.5, 0.5, 0.5133], ["Ga", 0.6667, 0.8333, 0.5133], ["Ga", 0.5, 0.0, 0.5133], ["Ga", 0.6667, 0.3333, 0.5133], ["Ga", 0.8333, 0.6667, 0.5133], ["Ga", 0.8333, 0.1667, 0.5133], ["N", 0.1667, 0.6667, 0.4989], ["N", 0.3333, 1.0, 0.4989], ["N", 0.1667, 0.1667, 0.4989], ["N", 0.3333, 0.5, 0.4989], ["N", 0.5, 0.8333, 0.4989], ["N", 0.5, 0.3333, 0.4989], ["N", 0.6667, 0.6667, 0.4989], ["N", 0.8333, 1.0, 0.4989], ["N", 0.6667, 0.1667, 0.4989], ["N", 0.8333, 0.5, 0.4989], ["N", 0.0, 0.8333, 0.4989], ["N", 1.0, 0.3333, 0.4989], ["Ga", 0.1667, 0.6667, 0.455], ["Ga", 0.3333, 1.0, 0.455], ["Ga", 0.1667, 0.1667, 0.455], ["Ga", 0.3333, 0.5, 0.455], ["Ga", 0.5, 0.8333, 0.455], ["Ga", 0.5, 0.3333, 0.455], ["Ga", 0.6667, 0.6667, 0.455], ["Ga", 0.8333, 1.0, 0.455], ["Ga", 0.6667, 0.1667, 0.455], ["Ga", 0.8333, 0.5, 0.455], ["Ga", 0.0, 0.8333, 0.455], ["Ga", 1.0, 0.3333, 0.455], ["N", 0.0, 0.5, 0.4406], ["N", 0.1667, 0.8333, 0.4406], ["N", 0.0, 0.0, 0.4406], ["N", 0.1667, 0.3333, 0.4406], ["N", 0.3333, 0.6667, 0.4406], ["N", 0.3333, 0.1667, 0.4406], ["N", 0.5, 0.5, 0.4406], ["N", 0.6667, 0.8333, 0.4406], ["N", 0.5, 0.0, 0.4406], ["N", 0.6667, 0.3333, 0.4406], ["N", 0.8333, 0.6667, 0.4406], ["N", 0.8333, 0.1667, 0.4406], ["Ga", 0.0, 0.5, 0.3967], ["Ga", 0.1667, 0.8333, 0.3967], ["Ga", 0.0, 0.0, 0.3967], ["Ga", 0.1667, 0.3333, 0.3967], ["Ga", 0.3333, 0.6667, 0.3967], ["Ga", 0.3333, 0.1667, 0.3967], ["Ga", 0.5, 0.5, 0.3967], ["Ga", 0.6667, 0.8333, 0.3967], ["Ga", 0.5, 0.0, 0.3967], ["Ga", 0.6667, 0.3333, 0.3967], ["Ga", 0.8333, 0.6667, 0.3967], ["Ga", 0.8333, 0.1667, 0.3967], ["N", 0.1667, 0.6667, 0.3823], ["N", 0.3333, 1.0, 0.3823], ["N", 0.1667, 0.1667, 0.3823], ["N", 0.3333, 0.5, 0.3823], ["N", 0.5, 0.8333, 0.3823], ["N", 0.5, 0.3333, 0.3823], ["N", 0.6667, 0.6667, 0.3823], ["N", 0.8333, 1.0, 0.3823], ["N", 0.6667, 0.1667, 0.3823], ["N", 0.8333, 0.5, 0.3823], ["N", 0.0, 0.8333, 0.3823], ["N", 1.0, 0.3333, 0.3823], ["H", 0.3333, 1.0, 0.3594], ["H", 0.1667, 0.1667, 0.3594], ["H", 0.3333, 0.5, 0.3594], ["H", 0.5, 0.8333, 0.3594], ["H", 0.6667, 0.6667, 0.3594], ["H", 0.6667, 0.1667, 0.3594], ["H", 0.8333, 0.5, 0.3594], ["H", 0.0, 0.8333, 0.3594], ["H", 1.0, 0.3333, 0.3594], ["Ga", 0.9988, 0.4972, 0.9987], ["Ga", 0.1677, 0.8375, 0.9991], ["Ga", 0.9973, 0.0011, 1.0], ["Ga", 0.1797, 0.344, 0.9954], ["Ga", 0.3326, 0.6709, 0.0011], ["Ga", 0.3289, 0.1684, 0.9992], ["Ga", 0.5076, 0.4995, 0.004], ["Ga", 0.6557, 0.8233, 0.9991], ["Ga", 0.5005, 0.0017, 0.0004], ["Ga", 0.6655, 0.3295, 0.0009], ["Ga", 0.8318, 0.6681, 0.0006], ["Ga", 0.8366, 0.1725, 0.0012], ["N", 0.1635, 0.6673, 0.0137], ["N", 0.3324, 0.0036, 0.014], ["N", 0.1634, 0.1701, 0.0133], ["N", 0.3398, 0.5067, 0.0143], ["N", 0.498, 0.8344, 0.0153], ["N", 0.4979, 0.3273, 0.0156], ["N", 0.6706, 0.6679, 0.0165], ["N", 0.8278, 0.9981, 0.0124], ["N", 0.6684, 0.1664, 0.0155], ["N", 0.8321, 0.4996, 0.0139], ["N", 0.0008, 0.8361, 0.0143], ["N", 0.0091, 0.3367, 0.0133], ["Ga", 0.1659, 0.6668, 0.0579], ["Ga", 0.3332, 0.0007, 0.0579], ["Ga", 0.1664, 0.1679, 0.0575], ["Ga", 0.3332, 0.5005, 0.0582], ["Ga", 0.5001, 0.8335, 0.0585], ["Ga", 0.4995, 0.3315, 0.0589], ["Ga", 0.6679, 0.6675, 0.0593], ["Ga", 0.8322, 0.9993, 0.0575], ["Ga", 0.6666, 0.1664, 0.0587], ["Ga", 0.8332, 0.5001, 0.0579], ["Ga", 0.0005, 0.8338, 0.0581], ["Ga", 0.0025, 0.3344, 0.0575], ["N", 0.0, 0.5, 0.0727], ["N", 0.1667, 0.8333, 0.0727], ["N", 0.0, 0.0, 0.0727], ["N", 0.1667, 0.3333, 0.0727], ["N", 0.3333, 0.6667, 0.0727], ["N", 0.3333, 0.1667, 0.0727], ["N", 0.5, 0.5, 0.0727], ["N", 0.6667, 0.8333, 0.0727], ["N", 0.5, 0.0, 0.0727], ["N", 0.6667, 0.3333, 0.0727], ["N", 0.8333, 0.6667, 0.0727], ["N", 0.8333, 0.1667, 0.0727], ["Ga", 0.0, 0.5, 0.1166], ["Ga", 0.1667, 0.8333, 0.1166], ["Ga", 0.0, 0.0, 0.1166], ["Ga", 0.1667, 0.3333, 0.1166], ["Ga", 0.3333, 0.6667, 0.1166], ["Ga", 0.3333, 0.1667, 0.1166], ["Ga", 0.5, 0.5, 0.1166], ["Ga", 0.6667, 0.8333, 0.1166], ["Ga", 0.5, 0.0, 0.1166], ["Ga", 0.6667, 0.3333, 0.1166], ["Ga", 0.8333, 0.6667, 0.1166], ["Ga", 0.8333, 0.1667, 0.1166], ["N", 0.1667, 0.6667, 0.131], ["N", 0.3333, 1.0, 0.131], ["N", 0.1667, 0.1667, 0.131], ["N", 0.3333, 0.5, 0.131], ["N", 0.5, 0.8333, 0.131], ["N", 0.5, 0.3333, 0.131], ["N", 0.6667, 0.6667, 0.131], ["N", 0.8333, 1.0, 0.131], ["N", 0.6667, 0.1667, 0.131], ["N", 0.8333, 0.5, 0.131], ["N", 0.0, 0.8333, 0.131], ["N", 1.0, 0.3333, 0.131], ["Ga", 0.1667, 0.6667, 0.1749], ["Ga", 0.3333, 1.0, 0.1749], ["Ga", 0.1667, 0.1667, 0.1749], ["Ga", 0.3333, 0.5, 0.1749], ["Ga", 0.5, 0.8333, 0.1749], ["Ga", 0.5, 0.3333, 0.1749], ["Ga", 0.6667, 0.6667, 0.1749], ["Ga", 0.8333, 1.0, 0.1749], ["Ga", 0.6667, 0.1667, 0.1749], ["Ga", 0.8333, 0.5, 0.1749], ["Ga", 0.0, 0.8333, 0.1749], ["Ga", 1.0, 0.3333, 0.1749], ["N", 0.0, 0.5, 0.1893], ["N", 0.1667, 0.8333, 0.1893], ["N", 0.0, 0.0, 0.1893], ["N", 0.1667, 0.3333, 0.1893], ["N", 0.3333, 0.6667, 0.1893], ["N", 0.3333, 0.1667, 0.1893], ["N", 0.5, 0.5, 0.1893], ["N", 0.6667, 0.8333, 0.1893], ["N", 0.5, 0.0, 0.1893], ["N", 0.6667, 0.3333, 0.1893], ["N", 0.8333, 0.6667, 0.1893], ["N", 0.8333, 0.1667, 0.1893], ["Ga", 0.0, 0.5, 0.2332], ["Ga", 0.1667, 0.8333, 0.2332], ["Ga", 0.0, 0.0, 0.2332], ["Ga", 0.1667, 0.3333, 0.2332], ["Ga", 0.3333, 0.6667, 0.2332], ["Ga", 0.3333, 0.1667, 0.2332], ["Ga", 0.5, 0.5, 0.2332], ["Ga", 0.6667, 0.8333, 0.2332], ["Ga", 0.5, 0.0, 0.2332], ["Ga", 0.6667, 0.3333, 0.2332], ["Ga", 0.8333, 0.6667, 0.2332], ["Ga", 0.8333, 0.1667, 0.2332], ["N", 0.1667, 0.6667, 0.2476], ["N", 0.3333, 1.0, 0.2476], ["N", 0.1667, 0.1667, 0.2476], ["N", 0.3333, 0.5, 0.2476], ["N", 0.5, 0.8333, 0.2476], ["N", 0.5, 0.3333, 0.2476], ["N", 0.6667, 0.6667, 0.2476], ["N", 0.8333, 1.0, 0.2476], ["N", 0.6667, 0.1667, 0.2476], ["N", 0.8333, 0.5, 0.2476], ["N", 0.0, 0.8333, 0.2476], ["N", 1.0, 0.3333, 0.2476], ["H", 0.3333, 1.0, 0.2705], ["H", 0.1667, 0.1667, 0.2705], ["H", 0.3333, 0.5, 0.2705], ["H", 0.5, 0.8333, 0.2705], ["H", 0.6667, 0.6667, 0.2705], ["H", 0.6667, 0.1667, 0.2705], ["H", 0.8333, 0.5, 0.2705], ["H", 0.0, 0.8333, 0.2705], ["H", 1.0, 0.3333, 0.2705], ["B", 0.2376, 0.2643, 0.941], ["B", 0.3989, 0.3744, 0.7371], ["N", 0.4171, 0.2612, 0.7503], ["O", 0.9266, 0.4835, 0.723], ["O", 0.9707, 0.2831, 0.8115], ["N", 0.2929, 0.1173, 0.6739], ["O", 0.0723, 0.8156, 0.8002], ["O", 0.0913, 0.1606, 0.8232], ["O", 0.6927, 0.5274, 0.8573], ["O", 0.4733, 0.6927, 0.9008], ["B", 0.2821, 0.1523, 0.7611], ["Hf", 0.6456, 0.116, 0.9299], ["O", 0.7924, 0.5236, 0.7889], ["Hf", 0.7935, 0.8474, 0.9343], ["O", 0.0066, 0.2293, 0.721], ["O", 0.334, 0.8147, 0.7826], ["Hf", 0.1954, 0.2709, 0.865], ["N", 0.2377, 0.3795, 0.9539], ["N", 0.6335, 0.2913, 0.6708], ["O", 0.4886, 0.4312, 0.8009], ["O", 0.6895, 0.3612, 0.7389], ["B", 0.0313, 0.0495, 0.7602], ["O", 0.4887, 0.9552, 0.8997], ["O", 0.26, 0.0945, 0.788], ["N", 0.6571, 0.2172, 0.7941], ["O", 0.0453, 0.5845, 0.7843], ["N", 0.8192, 0.0219, 0.8561], ["Hf", 0.8991, 0.4113, 0.8049], ["O", 0.5361, 0.2011, 0.9062], ["O", 0.5309, 0.4828, 0.9634], ["N", 0.9702, 0.4801, 0.956], ["B", 0.91, 0.1492, 0.8662], ["N", 0.8882, 0.6579, 0.6765], ["O", 0.2617, 0.1267, 0.8597], ["Hf", 0.8821, 0.7228, 0.8719], ["O", 0.9685, 0.9148, 0.7642], ["N", 0.3286, 0.4665, 0.8522], ["B", 0.6711, 0.3924, 0.8534], ["O", 0.0791, 0.764, 0.7328], ["N", 0.8481, 0.2726, 0.7552], ["O", 0.7894, 0.3757, 0.8516], ["O", 0.8329, 0.211, 0.9599], ["Hf", 0.6113, 0.8908, 0.8761], ["O", 0.5571, 0.841, 0.8001], ["O", 0.6144, 0.7493, 0.8486], ["N", 0.2084, 0.3751, 0.6711], ["O", 0.4706, 0.7693, 0.7154], ["Hf", 0.5033, 0.9892, 0.8033], ["N", 0.2868, 0.6336, 0.6747], ["O", 0.838, 0.3129, 0.9152], ["B", 0.3374, 0.6799, 0.7045], ["O", 0.7967, 0.9166, 0.8051], ["O", 0.1619, 0.1156, 0.7418], ["O", 0.1906, 0.8497, 0.6734], ["B", 0.6781, 0.8498, 0.7882], ["O", 0.7281, 0.7267, 0.8975], ["Hf", 0.4224, 0.7113, 0.7643], ["Hf", 0.6155, 0.9605, 0.7], ["N", 0.3627, 0.3518, 0.7068], ["Hf", 0.1472, 0.9908, 0.8254], ["B", 0.7066, 0.1692, 0.7686], ["B", 0.8314, 0.6769, 0.7011], ["O", 0.5646, 0.0163, 0.8474], ["O", 0.7913, 0.9207, 0.7169], ["B", 0.4169, 0.4829, 0.7871], ["O", 0.3516, 0.0048, 0.7113], ["O", 0.6412, 0.2949, 0.9596], ["O", 0.8911, 0.5702, 0.8975], ["B", 0.1737, 0.4874, 0.673], ["Hf", 0.9505, 0.7125, 0.7658], ["N", 0.3065, 0.1826, 0.9552], ["Hf", 0.0765, 0.6486, 0.7009], ["Hf", 0.4757, 0.2142, 0.7046], ["N", 0.353, 0.557, 0.7983], ["N", 0.6224, 0.762, 0.9588], ["O", 0.7291, 0.9848, 0.9149], ["Hf", 0.1328, 0.1831, 0.6982], ["O", 0.8479, 0.6889, 0.9585], ["N", 0.7882, 0.6978, 0.728], ["B", 0.8884, 0.3409, 0.9448], ["B", 0.8367, 0.9343, 0.686], ["O", 0.2398, 0.6304, 0.7271], ["O", 0.4787, 0.5172, 0.6674], ["Hf", 0.4356, 0.0839, 0.8681], ["B", 0.8378, 0.9357, 0.8341], ["B", 0.3607, 0.4281, 0.6813], ["O", 0.5437, 0.28, 0.8495], ["N", 0.0978, 0.7932, 0.8573], ["B", 0.9509, 0.2219, 0.7488], ["O", 0.6332, 0.1474, 0.7091], ["N", 0.4961, 0.9895, 0.9586], ["B", 0.1681, 0.804, 0.8843], ["O", 0.2576, 0.9379, 0.8985], ["O", 0.9831, 0.8433, 0.9091], ["Hf", 0.5023, 0.32, 0.9367], ["N", 0.6526, 0.7823, 0.7603], ["O", 0.9266, 0.8848, 0.8422], ["N", 0.17, 0.8416, 0.9553], ["N", 0.9926, 0.1517, 0.7715], ["Hf", 0.5287, 0.5738, 0.8709], ["O", 0.413, 0.4849, 0.7542], ["O", 0.4986, 0.9453, 0.6675], ["O", 0.6208, 0.0346, 0.7602], ["Hf", 0.1488, 0.998, 0.9316], ["B", 0.017, 0.1972, 0.8024], ["Hf", 0.3449, 0.8372, 0.9337], ["B", 0.8228, 0.3737, 0.7371], ["Hf", 0.9586, 0.4429, 0.879], ["O", 0.9871, 0.9878, 0.957], ["B", 0.6926, 0.2127, 0.6815], ["O", 0.0385, 0.5263, 0.8393], ["O", 0.042, 0.4706, 0.6693], ["Hf", 0.1745, 0.7168, 0.8182], ["Hf", 0.9869, 0.6571, 0.9372], ["Hf", 0.6034, 0.3601, 0.7797], ["O", 0.1578, 0.6938, 0.9021], ["B", 0.3321, 0.5706, 0.8302], ["O", 0.3301, 0.9662, 0.8284], ["O", 0.7782, 0.1627, 0.6706], ["N", 0.9745, 0.0134, 0.6752], ["O", 0.1921, 0.203, 0.9119], ["B", 0.7447, 0.7965, 0.7362], ["O", 0.4736, 0.4489, 0.9082], ["O", 0.3176, 0.6813, 0.8394], ["N", 0.0091, 0.2762, 0.8747], ["B", 0.2736, 0.9837, 0.6859], ["O", 0.3313, 0.6761, 0.9581], ["O", 0.7108, 0.8741, 0.6697], ["Hf", 0.4431, 0.5849, 0.9406]]}, "definitions": "The barrier for holes is the channel's valence edge less the insulator's, and that for electrons is the insulator's conduction edge less the channel's. By our own rule, the glass's valence edge passes over one filled level for every 20 anions, which in oxides usually puts it 0.2 to 0.7 eV under the highest, and with nitrogen can put it further. Its conduction edge passes over up to as many empty levels that are spread over fewer than ten atoms.", "run_times": ["r²SCAN and HSE06 on the channel's crystal (4 atoms): 11 s on 16 vCPUs (Intel Xeon).", "melt, quench and vibrations of the glass with PET-MAD, 6 runs (116 atoms): 1,076 to 1,955 s each on 4 vCPUs (Intel Xeon).", "r²SCAN relaxation of the glass in the DFT code, 6 runs (116 atoms): 226 to 968 s each on 16 vCPUs (AMD EPYC, Intel Xeon).", "levels of the glass in the DFT code, once with HSE06 and twice with dielectric-dependent PBE0, 6 runs (116 atoms): 600 to 938 s each on 16 vCPUs (Intel Xeon).", "melt and quench of the insulator on the channel with PET-MAD, 10 runs (297 atoms): 911 to 1,652 s each on 16 vCPUs (Intel Xeon).", "r²SCAN relaxation of the stack in the DFT code, 10 runs (387 atoms): 538 to 1,316 s each on 16 vCPUs (AMD EPYC, Intel Xeon)."]}